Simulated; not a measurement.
{"formula": "SrRh2SnAs", "space_group": "P4/nmm", "property": "optical response and colour of a metal", "method": {"name": "r²SCAN", "program": "dft", "known_error": "In our tests on 21 metals, its reflectance near 633 nm missed the measured one by 4 percentage points in the median, but by 19 to 28 in copper, TiN and AuAl₂, and in an earlier test by 38 in VN."}, "notes": ["The spectrum is that of independent particles, without local fields or spin–orbit coupling. The free electrons' damping isn't calculated, but taken as 0.1 eV. The transitions between bands are smeared by 0.1 eV, and their lifetimes, which would smooth peaks and dips, are left out.", "A reflectance is a flat surface's at normal incidence, and the colour is that of its mirror reflection in daylight. They and ε are means over polarisations. The film is free-standing and has that mean ε, and the sunlight is AM1.5G. The sphere is far smaller than the wavelength, and a value for a range is a mean over photon energy.", "The lowest plasmon is taken as the first energy at which ε₁ rises through zero with an ε₂ under 2, or under 5 if that zero is sharp. The strongest peak of energy loss can lie far higher. Over 8 eV ε₁ often grazes zero, so the plasmon can be many eV wide, and another zero could have counted. Its energy hasn't been tested against measurement."], "values": {"unscreened_plasma_energy_of_free_electrons_eV": 3.89, "least_unscreened_plasma_energy_over_polarisations_eV": 3.27, "polarisation_of_plasmon_and_onset": "across c", "lowest_plasmon_eV": 13.48, "interband_onset_eV": null, "reflectance_percent": {"450 nm": 42, "550 nm": 51, "633 nm": 55, "650 nm": 56}, "permittivity_at_633_nm": {"ε1": -2.8, "ε2": 12}, "interband_ε2": {"0.5 eV": 74, "0.75 eV": 37, "1 eV": 33, "1.25 eV": 21, "1.5 eV": 17, "2 eV": 12, "3 eV": 8.0, "5 eV": 6.7}, "plasmonic_quality_−ε1/ε2_at_633_nm": 0.23, "colour_CIELAB": {"L*": 77, "a*": -2, "b*": 9, "C*": 9}, "sunlight_absorbed_by_an_opaque_piece_percent": 41, "daylight_through_a_10_nm_film_percent": 36, "width_of_hyperbolic_range_eV": 0.0, "absorption_of_a_small_sphere_in_water_um2_per_um3": {"400 to 700 nm": 27, "700 to 1350 nm": 6.2}, "mean_interband_ε2_from_800_to_2500_nm": 32}, "structure": {"origin_choice": 2, "cell": {"a": 4.32, "c": 10.751}, "sites": [["Sr", "2c", 0.25, 0.25, 0.2376], ["Rh", "2a", 0.75, 0.25, 0], ["Rh", "2c", 0.25, 0.25, 0.6487], ["Sn", "2b", 0.75, 0.25, 0.5], ["As", "2c", 0.25, 0.25, 0.877]], "relaxed_in": "r²SCAN", "starting_structure": "a calculated one from the Open Quantum Materials Database"}, "ground_state": {"method": "r²SCAN", "program": "dft", "energy_above_hull_meV_per_atom": 23, "magnetic_order": "none"}, "notes_on_the_results": {"notes": ["The free electrons' plasma energy is 3.89 eV (4.2 across c and 3.3 along c). The plasmon is given for light polarised across c, where the crystal conducts best. That polarisation's ε₁ first rises through zero at 2.76 eV, but with an ε₂ of 8.7 that is too damped to count as a plasmon. The lowest zero that is sharp, or has little loss, is the plasmon at 13.48 eV.", "For light polarised across c, the ε₂ of the transitions between bands is already over 1 at 0.3 eV, the lowest energy that is looked at, so no onset is given. A clear window, in which it stays under 1 just above the plasmon, is looked for only where the plasmon lies under 5 eV.", "At 633 nm, by axis, ε is −0.43 + 15i across c and −7.5 + 6.5i along c. Depending on the polarisation, it reflects 49% across c and 66% along c, a contrast of 17 points.", "The absorption of a small sphere of it in water has no strong, clear peak between 0.5 and 5 eV. The sphere's plasmon needs ε₁ near −3.5 and a small ε₂.", "From 2.77 eV to 3.03 eV, ε₁ is negative for one polarisation and positive for another, and that is the widest of several such stretches. But to count as hyperbolic it has to be larger in size than ε₂ in both, and no such range is 0.05 eV wide. Within that stretch it comes nearest at 2.92 eV, where ε is 0.91 + 9.0i across c and −1.5 + 5.0i along c."]}, "run_times": {"this_property": ["r²SCAN single point with independent-particle optics (10 atoms, 294 k-points, 147-point k-mesh for the optics, 164 bands, k·p interpolation between the k-points): 1.8 min on 4 vCPUs (AMD EPYC)."]}}